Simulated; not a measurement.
{"formula": "CuInSiS4", "space_group": "I-4", "property": "point defect", "of": {"defect": "P on Si's site"}, "method": {"name": "r²SCAN supercell at one k-point, searched from several starting structures in PBEsol, corrected for its size, and set against HSE06's band edges", "program": "VASP 6.6.1, with our DFT code for the band edges and the permittivity, and pydefect 0.10.1 for the correction"}, "notes": ["Charges from +1 to −1 were calculated, in a supercell of 56 atoms whose images lie 11.2 Å apart. There, at one mean-value k-point, away from Γ, VASP relaxed ten defect structures with PBEsol, and then, with r²SCAN, the best at each charge that the defect held. A relaxation stops, often at its first step in the second functional, once it is predicted to gain under 4 meV more in the first or 8 meV in the second, and that gain is counted. One that runs out of steps may have up to 50 meV left. The size correction (after Kumagai and Oba) uses a static permittivity of 8.7 to 9.6 by axis.", "The remaining notes are on the crystal's structure and ground state.", "r²SCAN puts Cu's and Ag's filled d levels too high, so such a compound's gap is typically 0.6 to 1.1 eV too narrow, and can close."], "caution": "Some of these results are doubtful; see the notes after them.", "values": {"host_band_gap_eV": 2.72, "stable_charges": [1, -1], "further_charges_may_be_stable": true, "transition_levels": [{"charges": "+1/-1", "above_valence_band_eV": 2.15, "below_conduction_band_eV": 0.57}], "formation_energy_with_fermi_level_at_valence_band_top_eV": {"+1": -0.69, "0": 1.55, "-1": 3.6}, "formation_energy_with_fermi_level_in_mid_gap_eV": 0.67, "growth_for_these_energies": {"favours_the_defect": "most", "chemical_potentials_from_elements_at_0_K_eV": {"P": -0.09, "Si": -1.45}, "in_equilibrium_with": ["solid CuInS₂ from the Materials Project", "solid Cu₂P₇ from the Materials Project", "solid Cu₃PS₄ from the Materials Project", "solid In₄(P₂S₆)₃ from the Materials Project"]}, "capture_of_a_carrier": {"charge_before": -1, "captures": "hole", "zero_phonon_line_eV": 2.05, "relaxation_energy_eV": 0.59, "mean_phonon_energy_meV": 24, "huang_rhys_factor": 24.7, "classical_barrier_to_nonradiative_capture_eV": 0.91, "emission_peak_if_radiative_eV": 1.46, "emission_width_at_300_K_eV": 0.43}}, "structure": {"cell": {"a": 5.597, "c": 9.74}, "sites": [["Cu", "2a", 0, 0, 0], ["In", "2b", 0, 0, 0.5], ["Si", "2c", 0, 0.5, 0.25], ["S", "8g", 0.2167, 0.2547, 0.1375]], "relaxed_in": "r²SCAN", "starting_structure": "a calculated one, made by putting other elements into a structure from the Materials Project or the Crystallography Open Database and relaxing it with the learned potential PET-OMat"}, "ground_state": {"method": "r²SCAN", "program": "our DFT code", "energy_above_hull_meV_per_atom": 0, "magnetic_order": "none"}, "notes_on_the_results": {"notes": ["Aligned by the mean electrostatic potential, HSE06's valence-band top lies 0.70 eV below r²SCAN's, and its conduction-band bottom 0.15 eV above r²SCAN's, whose gap is 1.86 eV with the supercell's settings. Unless it is said below, a deep level stays put while those edges move, so its depth changes by that edge's shift.", "The level (+1/−1) takes more than one electron at once, but there the charge 0 lies 0.09 eV higher, so near that a negative U isn't shown.", "At a charge of +1, it has 4 S at 2.07 Å, where Si had 4 S at 2.13 Å. At a charge of −1, it has 3 S at 2.16 to 2.21 Å, where Si had 4 S at 2.13 Å (of which 1 S is now 2.87 Å away), and lies 0.3 Å off the site, and one S atom has moved 0.8 Å away from the defect's site.", "At a charge of −1 the defect can capture a hole from the valence-band top, which frees 2.05 eV. The atoms then move, by 4.3 amu^½ Å in mass-weighted distance, and give 0.59 eV to phonons, so the emission peaks at 1.46 eV. Of that relaxation, 0.08 eV is the correction for the cell's size, mostly for the ions' polarisation beyond it. The motion and its forces are only those within the cell. By the forces that set off that motion, the phonons' mean energy is 24 meV, and so the Huang–Rhys factor is 25. That makes the band 0.28 eV wide at half its height in the cold, and 0.43 eV at 300 K. The two states' parabolas cross 0.91 eV up, which is the classical barrier to capture without light. Any error in HSE06's gap passes into these energies. This capture is at the level (0/−1), 2.05 eV above the valence-band top and 0.66 eV below the conduction-band bottom. That isn't among the levels above, since the state at a charge of 0 misses being stable by 0.09 eV where it comes nearest. In that state, with one unpaired electron and 78% of the atoms' spin on two S and one P, it has 4 S at 2.13 to 2.40 Å, where Si had 4 S at 2.13 Å. Stiff modes rule the phonons' mean energy, so the Huang–Rhys factor is a lower bound. In our tests in GaN, this method's emission peaks were 0.15 to 0.9 eV too low.", "These further numbers aren't settled. At a charge of 0 the search for a trapped electron found one that is bound by 0.70 eV, but only 23% of it lies on its leading atom. The distortion that traps the electron costs 0.91 eV, so that its light would peak at 1.11 eV.", "With the Fermi level less than 0.69 eV above the valence-band top its energy is below zero, so it would form until it had pushed the Fermi level back.", "Only the nearest neighbours are listed, so longer bonds may be left out. HSE06 often makes so wide a gap too narrow, by a few tenths of an eV or, in the widest, by over 2 eV, so levels may lie further from one edge or both than is given, and one just inside the true gap may be missed. The edges' error also passes into the formation energies of charged states, and of those with a shallow or localised carrier."], "on_the_method": {"known_error": "Twenty donors' levels were 0.15 eV from measured ones on average, but the seven deeper than 0.1 eV were 0.4 off and the worst 1.4; formation energies were 0.5 eV off for Schottky and Frenkel pairs, nearly all in halides, and a like calculation of neutral oxygen vacancies was 0.8 eV off."}}, "run_times": {"this_property": ["Our DFT code, r²SCAN single point (7 atoms, 4×4×4 k-mesh): 5 s on 4 vCPUs (Intel Xeon 6975P-C).", "Our DFT code, HSE06 single point with band energies (7 atoms, 4×4×4 k-mesh, bands at 1 k-point): 21 s on 16 vCPUs (AMD EPYC).", "Our DFT code, r²SCAN single point with band energies (7 atoms, 128 k-points, bands at 4 k-points): 6 s on 4 vCPUs (Intel Xeon 6975P-C).", "Our DFT code, r²SCAN DFPT Γ-point phonons, permittivity and Born charges with their ground state (7 atoms, 5×5×5 k-mesh, further k-points of its own for the field's response): 25 s on 16 vCPUs (AMD EPYC).", "pydefect, finite-size charge corrections, 16 runs: 1 to 2 s each on 4 vCPUs (Intel Xeon), summing to 31 s.", "Its runs, timed or not, include those on the perfect crystal, and any on an element, but not those behind its hull of competing phases."]}}